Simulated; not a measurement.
{"formula": "CsRb2SiF7", "space_group": "P4/mbm", "property": "vacancy", "of": {"defect": "Si vacancy", "charge": 0}, "method": {"name": "r²SCAN supercell, relaxed in a fixed cell", "program": "dft", "known_error": "In 25 pure metals the vacancy's energy was 0.3 eV from the measured one on average and up to 1.1 eV off, and five vacancies other than O's in compounds with a gap were 0.2 to 1.1 eV too low; no alloy or metallic compound was checked, and of magnetic compounds only two oxides, whose O vacancies were 0.3 and 0.9 eV too high."}, "notes": ["Only the neutral defect was calculated, though in a crystal with a gap a charged one may cost less.", "The remaining notes are on the crystal's structure and ground state.", "The gap of a halide in r²SCAN is typically 25 to 35% too narrow, by our tests."], "caution": "Some of these results are doubtful; see the notes after them.", "structure": {"cell": {"a": 8.031, "c": 5.859}, "sites": [["Cs", "2a", 0, 0, 0], ["Rb", "4h", 0.1935, 0.6935, 0.5], ["Si", "2d", 0, 0.5, 0], ["F", "2b", 0, 0, 0.5], ["F", "4g", 0.1488, 0.6488, 0], ["F", "8k", 0.3948, 0.8948, 0.2068]], "relaxed_in": "r²SCAN", "starting_structure": "a measured one from the Crystallography Open Database"}, "values": {"formation_energy_with_its_atom_put_in_its_element_eV": null, "element_as": null, "change_of_net_moment_muB": null}, "ground_state": {"method": "r²SCAN", "program": "dft", "energy_above_hull_meV_per_atom": 0, "magnetic_order": "none"}, "notes_on_the_results": {"notes": ["Those differ slightly, which adds to the error of any difference between the runs, and can by itself fail a check.", "Its energy isn't settled. The electrons or holes that it frees crowd the bands of so small a supercell, which can make its energy far too high. In a supercell of 88 atoms that repeats every 11.7 Å, the calculation gave 18.90 eV for the vacancy, against Si (space group Fd-3m). That is after 3.51 eV was taken off, by an estimate, for electrons or holes that crowd the bands. A lone vacancy's energy in this crystal may be very different, so nothing here counts as a value. A learned potential (PET-OMat) gave DFT its first guess. Eight further starting structures for DFT had a new bond or two between the vacancy's anions, or one anion moved into the empty site. Those gave no clearly lower form."]}, "run_times": {"this_property": ["The learned potential PET-OMat, relaxations of a supercell with a vacancy (87 atoms, 1 defect position): 3.7 min on 16 vCPUs (AMD EPYC).", "r²SCAN relaxation in a fixed cell, 19 runs (4 k-points): from 16 s (88 atoms, 5 steps) to 2.4 min (87 atoms, 22 steps) on 16 vCPUs, summing to 23 min.", "r²SCAN single point, 26 runs (87 atoms): from 23 s to 1.9 min (both of those: 4 k-points, spin-polarised) on 16 vCPUs, summing to 21 min.", "r²SCAN single point, 3 runs: from 10 s (22 atoms, 16 k-points) to 43 s (87 atoms, 4 k-points) on 4 vCPUs (Intel Xeon), summing to 71 s.", "r²SCAN single point, 2 runs (87 atoms, 4 k-points, spin-polarised): 4.2 to 11 min each on 16 vCPUs (Intel Xeon).", "Together these used 17 vCPU-hours.", "Its runs, timed or not, include those on the perfect crystal, but not any shared ones behind its element's energy."]}}